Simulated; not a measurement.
{"formula": "Y3CAs", "space_group": "Cmcm", "property": "plasma frequency and Fermi velocity", "method": {"name": "r²SCAN", "program": "The DFT code and BoltzTraP2 26.3.1", "known_error": "In our tests on 28 metals, its plasma frequencies missed the measured ones by 13% in the median and were mostly too high, most of all in the magnets Fe and FeSn, at 1.7 and 2.6 times the measured."}, "notes": ["BoltzTraP2 interpolated the bands from 600 irreducible k-points. The sums over the Fermi surface are at 300 K, without spin–orbit coupling. The plasma frequency is Drude's, unscreened. All electrons are taken to have one mean free path λ, which isn't calculated. Correlations that make electrons heavier are left out.", "These are the figures of the magnetic order that is given, and can change much with that order.", "The remaining notes are on the crystal's structure and ground state.", "r²SCAN can give a metal moments that are too large, or that the real one lacks, and can choose the wrong order."], "values": {"plasma_frequency_eV": 1.72, "rms_fermi_velocity_1e5_m_per_s": 2.37, "resistivity_times_mean_free_path_1e-16_ohm_m2": 43.9, "lowest_plasma_frequency_eV": 0.81, "highest_plasma_frequency_eV": 2.5, "resistivity_times_mean_free_path_along_best_axis_1e-16_ohm_m2": 22.0, "resistivity_times_mean_free_path_along_worst_axis_1e-16_ohm_m2": 134}, "structure": {"cell": {"a": 3.815, "b": 12.202, "c": 9.397}, "sites": [["Y", "4c", 0, 0.0649, 0.25], ["Y", "8f", 0, 0.3722, 0.0576], ["C", "4a", 0, 0, 0], ["As", "4c", 0, 0.7464, 0.25]], "relaxed_in": "r²SCAN", "starting_structure": "a calculated one from the Open Quantum Materials Database"}, "ground_state": {"method": "r²SCAN", "program": "dft", "energy_above_hull_meV_per_atom": 30, "magnetic_order": "antiferromagnetic"}, "notes_on_the_results": {"notes": ["The plasma frequency is 2.50 eV along a, 1.42 along c and 0.81 along b, with a root mean square of 1.72. On their own k-mesh, these sums have 0.44 states per eV and atom at the Fermi level.", "The resistivity times λ is 22.0 × 10⁻¹⁶ Ω m² along a, 64.5 along c and 134 along b, with a harmonic mean of 43.9."]}, "run_times": {"this_property": ["r²SCAN single point with band energies, 8 runs (20 atoms, 216 k-points, spin-polarised): from 33 s (bands at 244 k-points) to 1.7 min (bands at 320 k-points) on 16 vCPUs, summing to 8.3 min.", "BoltzTraP2, band interpolation and Boltzmann transport, 4 runs (20 atoms, 16 bands): from 3 s (40 irreducible k-points) to 6 s (600 irreducible k-points) on 4 vCPUs (AMD EPYC), summing to 16 s.", "Together these used 2.2 vCPU-hours."]}}